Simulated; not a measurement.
{"formula": "La2BiN", "space_group": "P4/nmm", "property": "relaxed structure and formation energy", "method": {"name": "r²SCAN+rVV10", "program": "dft", "known_error": "On compounds with a large volume per atom in our tests, it missed measured formation enthalpies by 0.06 eV per atom and volumes by 1.7% on average. Its competing phases and elements may have used any of our builds. Put on one zero, their energies agreed within 0.13 meV per atom in nine of ten, but about one magnetic run in fifty ended in another state."}, "notes": ["A learned potential took the relaxation's first steps, and DFT finished it. No distortion of lower symmetry was looked for, except any that an order of spins or orbitals brings, so the crystal may be unstable against one.", "The values with spin–orbit coupling rest on a further run, with no atom moved. All the others leave it out.", "The hull is built from a list of measured and predicted phases of these elements, in the same method. Most of those were relaxed by a learned potential and then loosely by DFT, which in a few left the potential's cell as it was.", "Without spin–orbit coupling, which lowers free atoms of Tl, Pb, Bi and Po, the cohesive energy is too high.", "A label such as La1 counts that element's sites, in the structure's order.", "The formation energy is relative to double hcp La, rhombohedral Bi and N₂ molecules.", "Our list of phases has no other structure of this formula, so none was compared."], "caution": "Some of these results are doubtful; see the notes after them.", "values": {"formation_energy_eV_per_atom": -1.52, "energy_above_hull_meV_per_atom": 0, "cohesive_energy_eV_per_atom": 5.47, "band_gap_eV": 0.0, "states_at_fermi_level_per_eV_per_atom": 0.06, "unenhanced_sommerfeld_coefficient_mJ_per_K2_per_mol_of_atoms": 0.15, "density_g_per_cm3": 7.57, "volume_Å3_per_atom": 27.48, "magnetic_order": "none", "formation_energy_with_spin_orbit_eV_per_atom": -1.514, "band_gap_with_spin_orbit_eV": 0.0, "states_at_fermi_level_with_spin_orbit_per_eV_per_atom": 0.1, "dimensions_of_bonding": 3, "is_polar": false, "nearest_neighbours_Å": {"La–N": 2.27, "La–Bi": 3.41}, "neighbours": {"La1": "4 N at 2.55 Å, 8 La (4 at 3.40 and 4 at 3.93 Å) and 4 Bi at 3.73 Å", "La2": "1 N at 2.27 Å, 5 Bi (4 at 3.41 and 1 at 3.54 Å) and 4 La at 3.93 Å", "Bi": "9 La (4 at 3.41, 1 at 3.54 and 4 at 3.73 Å)", "N": "5 La (1 at 2.27 and 4 at 2.55 Å) [NLa₅ square pyramid]"}, "lowest_mixture_of_other_formulas": [{"formula": "La3BiN2", "space_group": "Pmmn", "share_of_atoms": 0.75, "formation_energy_eV_per_atom": -1.53, "structure_is_from": "Alexandria"}, {"formula": "LaBi", "space_group": "Fm-3m", "share_of_atoms": 0.25, "formation_energy_eV_per_atom": -1.305, "structure_is_from": "the Materials Project"}], "energy_above_that_mixture_meV_per_atom": -47}, "structure": {"origin_choice": 2, "cell": {"a": 4.81, "c": 9.498}, "sites": [["La", "2a", 0.75, 0.25, 0], ["La", "2c", 0.25, 0.25, 0.3269], ["Bi", "2c", 0.25, 0.25, 0.6995], ["N", "2c", 0.25, 0.25, 0.0884]], "relaxed_in": "r²SCAN+rVV10", "before_relaxation": {"source": "a calculated one from the Materials Project", "space_group": "P4/nmm", "origin_choice": 2, "cell": {"a": 4.834, "c": 9.562}, "sites": [["La", "2a", 0.75, 0.25, 0], ["La", "2c", 0.25, 0.25, 0.3248], ["Bi", "2c", 0.25, 0.25, 0.6988], ["N", "2c", 0.25, 0.25, 0.0876]]}}, "notes_on_the_results": {"notes": ["The states at the Fermi level are averaged over about 0.1 eV. Its bands overlap so little that this average may be what gives it most of them, so they and the Sommerfeld coefficient are only rough.", "Through its 4 N, La1 shares edges with 4 La, and corners with 8 La (La–N–La 109 to 142°). Through its 1 N, La2 shares corners with 4 La (La–N–La 109°). That count leaves out Bi.", "The relaxed crystal is itself among the listed phases, one from the Materials Project, and the Materials Project or the COD lists a sample in its space group.", "No lower state came from starting with parallel spins.", "It has no gap, as the valence and conduction bands overlap, by at least 0.11 eV.", "With spin–orbit coupling it has no gap, as the valence and conduction bands overlap by at least 0.10 eV. Without it there is none, as they overlap by at least 0.11 eV. The two overlaps come from different k-points, so a change in them needn't all be the coupling's.", "Its bands, in r²SCAN+rVV10, touch or overlap only slightly, and that functional can close a real gap."]}, "run_times": {"relaxation_and_ground_state": ["r²SCAN+rVV10 single point, 5 runs (8 atoms): from 11 s (150 k-points, light settings) to 21 s (400 k-points) on 4 vCPUs (AMD EPYC), summing to 72 s.", "r²SCAN+rVV10 relaxation (8 atoms, 192 k-points, 5 steps): 10 s on 16 vCPUs (AMD EPYC).", "r²SCAN+rVV10 single point with band energies, 2 runs (8 atoms, 192 k-points): 9 s (bands at 121 k-points) and 16 s (bands at 327 k-points) on 16 vCPUs (AMD EPYC).", "r²SCAN+rVV10 single point with band energies (8 atoms, 192 k-points, bands at 13 k-points): 12 s on 4 vCPUs (AMD EPYC).", "r²SCAN+rVV10 single point with density of states (8 atoms, 108 k-points, 864-point k-mesh for the density of states): 9 s on 16 vCPUs (AMD EPYC).", "r²SCAN+rVV10+SOC single point with density of states (8 atoms, 108 k-points, 864-point k-mesh for the density of states): 67 s on 16 vCPUs (AMD EPYC).", "r²SCAN+rVV10+SOC single point with band energies (8 atoms, 108 k-points, bands at 13 k-points): 12 s on 16 vCPUs (AMD EPYC).", "Together these used 38 vCPU-minutes."]}}